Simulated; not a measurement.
{"formula": "YTi2O5", "space_group": "Pmmn", "property": "magnetic ordering temperature, exchange couplings and magnons", "method": {"name": "r²SCAN linear response, with a classical Monte Carlo", "program": "The DFT code and UppASD 6.0.2"}, "notes": ["These values belong to the calculated collinear order, which may well not be the real one, and another order would have others.", "The spins are turned slightly, with all the electrons free to relax, and the energy is mapped on E = −Σ J e·e over pairs of unit vectors, so a positive J favours parallel spins.", "The response leaves out the U with which the crystal was relaxed.", "The model leaves out anisotropy, which can hold a collinear order against a small gain.", "The Curie–Weiss temperature is much rougher than an ordering temperature, and can have the wrong sign where couplings compete.", "A coupling's neighbours are the number of such pairs that an atom of its first site has, on average.", "The remaining notes are on the crystal's structure and ground state.", "r²SCAN+U can choose the wrong magnetic order, or give one to a crystal that really has none.", "A U can give moments to a compound with one d electron that really has none, as it does the metal SrVO₃, and VO₂, whose ions really pair."], "caution": "Some of these results are doubtful; see the notes after them.", "structure": {"origin_choice": 2, "cell": {"a": 3.516, "b": 11.726, "c": 4.937}, "sites": [["Y", "2a", 0.25, 0.25, 0.1562], ["Ti", "4e", 0.25, 0.5944, 0.3861], ["O", "2b", 0.25, 0.75, 0.5377], ["O", "4e", 0.25, 0.0794, 0.4361], ["O", "4e", 0.25, 0.6353, 0.0393]], "relaxed_in": "r²SCAN+U (U = 1.4 eV on Ti)", "starting_structure": "a calculated one from the Alexandria database"}, "values": {"curie_temperature_K": null, "mean_field_temperature_K": null, "curie_weiss_temperature_K": 156, "model_keeps_the_order": false, "magnon_bandwidth_meV": null, "mean_spins_with_what_they_induce_μB": {"Ti": 0.5}, "chief_couplings": [{"pair": "Ti–Ti", "distance_Å": 3.04, "neighbours": 2, "J_meV": 17.0}, {"pair": "Ti–Ti", "distance_Å": 3.52, "neighbours": 2, "J_meV": -1.3}, {"pair": "Ti–Ti", "distance_Å": 3.65, "neighbours": 1, "J_meV": 25.5}, {"pair": "Ti–Ti", "distance_Å": 5.07, "neighbours": 2, "J_meV": -3.0}, {"pair": "Ti–Ti", "distance_Å": 5.83, "neighbours": 2, "J_meV": -1.9}, {"pair": "Ti–Ti", "distance_Å": 6.22, "neighbours": 4, "J_meV": -2.2}, {"pair": "Ti–Ti", "distance_Å": 7.07, "neighbours": 4, "J_meV": 0.02}]}, "ground_state": {"method": "r²SCAN+U", "program": "dft", "energy_above_hull_meV_per_atom": 87, "magnetic_order": "ferromagnetic", "kind_of_order_is_decided_in_this_method": false}, "notes_on_the_results": {"notes": ["An oxide or a halide without a gap is often a false metal, whose couplings can be far from the real crystal's.", "In this calculation it is a metal.", "All of one atom's couplings add up to: Ti +40.2 meV. The model fades them out between 12 and 24 Å, and each sum is of the faded ones, though the chief couplings are given whole.", "Cooled in UppASD, the model ends in a spiral or canted state, 2.6 meV per spin below this order. That gain is 11.3% of the cooled state's energy. In that state the Ti–Ti pairs at 3.04 Å that are parallel in this order have a mean cosine of +0.56, and the Ti–Ti pairs at 5.07 Å that are parallel in this order have a mean cosine of −0.38.", "In a classical Monte Carlo (UppASD) the cooled state orders at 38 K, against 175 K in mean field. Since that state isn't the collinear order that was calculated, neither of its temperatures is given as a value. Couplings from small turns may not hold so far from the calculated order, so they suggest only that turning some spins would lower it. In one direction its order has next to no stiffness, since its layers or chains are hardly coupled or since couplings cancel, and a lone layer or chain of such spins never quite orders. So the Monte Carlo's figure is only an estimate: the temperature at which the order spreads across the finite sample that was simulated, or across one of its layers. Whether and where the real crystal orders would depend on its anisotropy and on quantum fluctuations, which are left out.", "The response is on a k-mesh of 512 points, with a smearing of 0.1 eV.", "A metal's distant couplings converge slowly. In our test on 142 metals of up to 16 atoms, by the force theorem, a k-mesh 1.5 times as fine, with the couplings faded out by 36 Å, changed the mean-field temperature by a median 1%. It changed those stiffnesses and magnon speeds that we would give as values by a median 3%, and one in ten by over 14%, and it reversed the order's stability against small turns in 9 of the metals.", "The remaining notes are on the crystal's structure and ground state.", "The magnetic order is undecided, since the lowest states are too close to rank with confidence.", "The crystal comes out as a metal with its U, which suits insulators: a U favours moments, and an order of charges or orbitals that would open a gap can be missed."]}, "run_times": {"this_property": ["r²SCAN single point (16 atoms, 80 k-points, spin-polarised, light settings): 20 s on 4 vCPUs (AMD EPYC).", "r²SCAN single point with exchange couplings (16 atoms, 512 k-points, spin-polarised): 2.8 min on 16 vCPUs (Intel Xeon).", "UppASD, classical Heisenberg Monte Carlo temperature scan with the model's ground state (4 spins and 2,276 couplings per cell, supercells of some thousands of spins): 8.3 min on 2 vCPUs (AMD EPYC).", "Together these used 63 vCPU-minutes."]}}